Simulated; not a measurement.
{"formula": "Rb2Ag2PuS4", "space_group": "C2/m", "property": "altermagnetism and spin splitting", "method": {"name": "r²SCAN+rVV10", "program": "dft", "known_error": "Its classing of a given order agreed with a second analysis for all 137 antiferromagnets in our tests, so it is as sure as the calculated order and structure."}, "notes": ["These values belong to the calculated collinear order, which may well not be the real one, and another order would have others.", "The values leave out spin–orbit coupling.", "The remaining notes are on the crystal's structure and ground state.", "A partly filled 5f shell has several states in r²SCAN, and a calculation can end in one that is up to 0.1 eV per atom above the lowest, with another gap and another ranking of the magnetic orders.", "The moments on plutonium are the spins alone, without the orbital moment, which opposes the spin and is usually as large or larger. The real moments on plutonium, and their order, may be quite different, or they may vanish. With five 5f electrons plutonium's real moment is about 1 μB at most, and with six it is zero, so a larger spin here doesn't mean a larger real moment.", "r²SCAN puts the filled 5f levels of plutonium too high and the empty ones too low, so the real gap may be much wider than r²SCAN's.", "With spin–orbit coupling a gap in r²SCAN+rVV10 is usually too narrow, so it needn't be nearer the real one than the gap without.", "r²SCAN+rVV10 can choose the wrong magnetic order, or give one to a crystal that really has none."], "caution": "The crystal's structure or ground state is in some doubt; see the notes after the results.", "values": {"is_altermagnet": false, "largest_spin_moment_within_a_sphere_μB": 4.15}, "structure": {"cell": {"a": 14.951, "b": 4.115, "c": 7.789, "beta": 109.85}, "sites": [["Rb", "4i", 0.1348, 0, 0.5667], ["Ag", "4i", 0.3199, 0, 0.0201], ["Pu", "2a", 0, 0, 0], ["S", "4i", 0.1903, 0, 0.1864], ["S", "4i", 0.4896, 0, 0.2283]], "relaxed_in": "r²SCAN+rVV10", "starting_structure": "a calculated one from the Alexandria database"}, "ground_state": {"method": "r²SCAN+rVV10", "program": "dft", "energy_above_hull_meV_per_atom": 0, "magnetic_order": "antiferromagnetic", "kind_of_order_is_decided_in_this_method": false}, "notes_on_the_results": {"notes": ["In the calculated order, spins are parallel out to 7.75 Å, and opposed in all of the Pu–Pu pairs at 7.79 Å and in none at 8.23 Å. The real crystal's pattern can be another.", "It isn't an altermagnet, since a translation takes one spin's atoms to the other's, which makes the two spins' bands the same at every k-point. None of the orders that were searched is one.", "The remaining notes are on the crystal's structure and ground state.", "The magnetic order is undecided, since the lowest states are too close to rank with confidence."]}}